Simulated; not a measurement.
{"formula": "PdAlIrO6", "space_group": "P-31c", "property": "magnetocrystalline anisotropy and orbital moments", "method": {"name": "r²SCAN with spin–orbit coupling, by second variation with a local stand-in for r²SCAN's exchange–correlation kernel in the spins' response", "program": "dft", "known_error": "On 20 ferromagnetic metals in our tests, given their measured structures and orders, it had the measured easy direction for 15 and the anisotropy constant within a factor of two for 10, but another order can reverse its sign."}, "notes": ["These values belong to the calculated collinear order, which may well not be the real one, and another order would have others.", "The finest k-mesh has 2,560 points, with 106 empty bands and a smearing of 0.1 eV.", "The remaining notes are on the crystal's structure and ground state.", "Without a U, r²SCAN can turn an insulating oxide or halide with moments into a metal.", "The magnetic orders were compared without spin–orbit coupling, which is strong on Ir, and can change which is lowest.", "r²SCAN can give a metal moments that are too large, or that the real one lacks, and can choose the wrong order."], "caution": "The crystal's structure or ground state is in some doubt; see the notes after the results.", "structure": {"cell": {"a": 4.93, "c": 8.533}, "sites": [["Pd", "2b", 0, 0, 0], ["Al", "2c", "1/3", "2/3", 0.25], ["Ir", "2d", "2/3", "1/3", 0.25], ["O", "12i", 0.0092, 0.3544, 0.1293]], "relaxed_in": "r²SCAN", "starting_structure": "a calculated one from the Alexandria database"}, "values": {"anisotropy_constant_MJ_per_m3": null}, "ground_state": {"method": "r²SCAN", "program": "dft", "energy_above_hull_meV_per_atom": 84, "magnetic_order": "ferromagnetic", "kind_of_order_is_decided_in_this_method": false}, "notes_on_the_results": {"notes": ["None of the figures below is given as a value, since it is an oxide or a halide that comes out as a metal, which is often false and then spoils the anisotropy.", "Spin–orbit coupling is added to the collinear state by second variation. In r²SCAN the spin moments within atomic spheres are Ir 0.70, O 0.15 μB. The net spin moment gives μ₀M = 0.25 T.", "The easy axis comes out as c. Spins at right angles to it, along [1 −1 0], cost 19.21 meV per magnetic atom more, so K = 34.27 MJ/m³, to within about 2.10 from the k-points and their smearing.", "Orbital moments within atomic spheres, in second variation, with the spins along c and then along [1 −1 0], and positive where parallel to the atom's spin: Pd −0.002 and −0.017; Ir 0.058 and 0.044; O 0.007 and 0.007 μB.", "The remaining notes are on the crystal's structure and ground state.", "The magnetic order is undecided, since the lowest states are too close to rank with confidence.", "The Ir ions lie on a symmetry axis and, by a rough count from the net moment, may have their d level partly filled. Uniform strains that split it led to no clearly lower state, but no run started from a Jahn–Teller distortion that alternates from ion to ion. So r²SCAN could have missed a gap that needs such a distortion, or an order of the orbitals or charges."]}, "run_times": {"this_property": ["r²SCAN single point with force-theorem magnetic anisotropy, 2 runs (18 atoms, 320 k-points, spin-polarised): 37 s and 3.1 min (2,560-point k-mesh for the non-self-consistent bands) on 16 vCPUs (Intel Xeon).", "pymatgen, Ewald sums of magnetic dipoles: 1 s on 4 vCPUs (AMD EPYC).", "Together these used 60 vCPU-minutes."]}}